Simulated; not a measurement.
{"formula": "Li14Mn2S9", "space_group": "P-3", "property": "magnetic ordering temperature, exchange couplings and magnons", "method": {"name": "r²SCAN fit to collinear orders' energies, with a classical Monte Carlo", "program": "The DFT code and UppASD 6.0.2", "known_error": "On insulators in our tests, it came within a quarter of the measured ordering temperature for 8 of 17, and was mostly too high."}, "notes": ["The couplings are from the energies of collinear orders, with the relaxed crystal held. 10 runs were made, in cells of up to 50 atoms. The k-meshes have 12 to 24 points.", "The Curie–Weiss temperature is much rougher than an ordering temperature, and can have the wrong sign where couplings compete.", "A coupling's neighbours are the number of such pairs that an atom of its first site has, on average.", "With the same couplings, quantum spins S would have mean-field and Curie–Weiss temperatures (S + 1)/S times as large as these classical ones.", "For Cr, Mn, Fe and Ni, r²SCAN's couplings are about 1.2 to 2.2 times too strong (judging by Alaei et al., arXiv:2504.15764). Classical spins order too low, which partly hides that in the temperature.", "The remaining notes are on the crystal's structure and ground state.", "r²SCAN can choose the wrong magnetic order, or give one to a crystal that really has none."], "caution": "Some of these results are doubtful; see the notes after them.", "values": {"neel_temperature_K": null, "mean_field_temperature_K": 2.8, "curie_weiss_temperature_K": -8.3, "model_keeps_the_order": true, "magnon_bandwidth_meV": 0.48, "mean_spins_with_what_they_induce_μB": {"Mn": 5.0}, "chief_couplings": [{"pair": "Mn–Mn", "distance_Å": 6.31, "neighbours": 3, "spins": "67% opposed", "J_meV": -0.33}, {"pair": "Mn–Mn", "distance_Å": 7.04, "neighbours": 6, "spins": "67% opposed", "J_meV": -0.19}]}, "structure": {"cell": {"a": 7.04, "c": 9.873}, "sites": [["Li", "2c", 0, 0, 0.2511], ["Li", "6g", 0.0229, 0.3467, 0.0891], ["Li", "6g", 0.0386, 0.6773, 0.4111], ["Mn", "2d", "1/3", "2/3", 0.7441], ["S", "1a", 0, 0, 0], ["S", "2d", "1/3", "2/3", 0.986], ["S", "6g", 0.0258, 0.6883, 0.6616]], "relaxed_in": "r²SCAN", "starting_structure": "a calculated one from the Materials Project"}, "ground_state": {"method": "r²SCAN", "program": "dft", "energy_above_hull_meV_per_atom": 15, "magnetic_order": "antiferromagnetic"}, "notes_on_the_results": {"notes": ["They are fitted to E = −Σ J e·e over pairs of unit vectors, so a positive J favours parallel spins. There are 3 couplings, out to 7.0 Å, which take in those of longer bonds. Of the couplings, 1 is too small to tell from none, and taken as none. The fit misses the energies by 0.08 meV per spin, where those energies span 1.6 meV per spin. So large a misfit could hide weak couplings that matter, so the results are rough.", "All of one atom's couplings add up to: Mn +0.72 meV. In such a sum each counts as positive where it favours this order. In the model, parallel spins lie 1.4 meV per spin above this order, with the structure held.", "Cooled in UppASD, the model ends in a spiral or canted state, under 0.01 meV per spin below this order. That gain is only 0.5% of the cooled state's energy. In that state the Mn–Mn pairs at 7.04 Å that are parallel in this order have a mean cosine of +0.50, and the Mn–Mn pairs at 7.04 Å that are opposed in this order have a mean cosine of −0.81. That is so near to this order that it counts as the same.", "In a classical Monte Carlo (UppASD) it orders at 0.21 K, against 2.8 K in mean field. In two directions or three the order has next to no stiffness against a slow twist, since its couplings are weak there, or cancel. The Monte Carlo's figure then rests on what little holds the order together, and on the shape of the sample that was simulated, so it isn't given as a value. Whether and where the real crystal orders would also depend on quantum fluctuations and on the anisotropy, which is left out.", "The magnons are from linear spin-wave theory without anisotropy, and long waves travel at 0.15 km/s in the fastest direction. The long waves' speed in the slowest direction couldn't be settled. But the long waves depend too much on distant couplings for that to be given as a value.", "The remaining notes are on the crystal's structure and ground state.", "Without a U, the gap in r²SCAN of a compound with moments on an open d shell can be several times too narrow."]}, "run_times": {"this_property": ["r²SCAN single point, 8 runs (50 atoms, 12 k-points, spin-polarised): 8 to 26 s each on 16 vCPUs (Intel Xeon), summing to 2.0 min.", "r²SCAN single point, 2 runs (25 atoms, 24 k-points, spin-polarised): 17 to 23 s each on 4 vCPUs (Intel Xeon).", "UppASD, classical Heisenberg Monte Carlo temperature scan with the model's ground state and spin waves (4 spins and 18 couplings per cell, supercells of some thousands of spins): 65 s on 16 vCPUs (Intel Xeon).", "Together these used 52 vCPU-minutes."]}}